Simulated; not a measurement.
{"formula": "TlAuPSe2S", "space_group": "C2/m", "property": "refractive index and optical absorption", "method": {"name": "r²SCAN+rVV10 by independent particles, moved to HSE06's gap, without excitons, local fields, phonons or spin–orbit coupling", "program": "dft", "known_error": "In our tests on 54 crystals with direct gaps over 1.2 eV, it missed the refractive index measured below the gap by 3% on average, while Abbe numbers were about a quarter too high, and absorption near the edge was often only half the measured."}, "notes": ["Local fields, which are strong in a molecule or a molecular ion, would lower the index most along its bonds, and can halve the birefringence. If p, d or f levels of Tl and Au form a band edge, spin–orbit coupling mixes them, which can brighten a weak or forbidden transition, though not one that parity forbids, and can shrink the spread between polarisations.", "The onsets share the error of HSE06's gap. In our tests on 150 semiconductors to which it gave 1 to 4 eV, HSE06 missed the measured gap by 0.3 eV on average, and was up to about 1 eV too narrow in ionic ones.", "Coordinates of k are in the reciprocal axes of the conventional cell.", "The remaining notes are on the crystal's structure and ground state.", "The gap in r²SCAN+rVV10 is typically 20 to 30% too narrow, by our tests."], "caution": "Some of these results are doubtful; see the notes after them.", "structure": {"cell": {"a": 12.059, "b": 7.128, "c": 8.331, "beta": 121.92}, "sites": [["Tl", "4i", 0.2181, 0, 0.7811], ["Au", "4g", 0, 0.2623, 0], ["P", "4i", 0.4645, 0, 0.3448], ["Se", "8j", 0.0614, 0.2421, 0.3275], ["S", "4i", 0.2704, 0, 0.1909]], "relaxed_in": "r²SCAN+rVV10", "starting_structure": "a calculated one from the Open Quantum Materials Database"}, "values": {"refractive_index_at_long_wavelengths": 2.78, "electronic_permittivity": 7.75, "refractive_index_at_589_nm": 3.09, "refractive_index_at_589_nm_by_polarisation": {"at 43° from c": 3.03, "at 11° from a": 3.09, "along b": 3.15}, "birefringence_at_long_wavelengths": 0.029, "birefringence_at_589_nm": 0.122, "abbe_number": null, "onset_of_direct_absorption_at_1_per_μm_eV": 2.31, "onset_above_band_gap_eV": 0.51, "onset_of_direct_absorption_at_10_per_μm_eV": 2.97, "direct_absorption_at_589_nm_per_μm": 0.02, "efficiency_of_an_ideal_solar_cell_0.5_μm_thick_by_direct_absorption_percent": 11.9}, "ground_state": {"method": "r²SCAN+rVV10", "program": "dft", "energy_above_hull_meV_per_atom": 3, "magnetic_order": "none"}, "notes_on_the_results": {"notes": ["Every transition is moved up by 0.52 eV, which makes the least direct gap 1.99 eV, as in HSE06. The band gap in HSE06 is 1.80 eV, and without phonons nothing is absorbed between the two.", "The transition across r²SCAN+rVV10's least direct gap, at a point near k = (0.31, 0, −0.45), is forbidden or nearly so: its Kane energy 2|p|²/m is under 0.01 eV. The first transition at that point whose mean Kane energy is 1 eV or more lies 0.78 eV higher.", "Direct absorption that is under 1 per μm, but can still matter in a thick piece, begins at the least direct gap of 1.99 eV.", "Some polarisation reaches 1 per μm at 2.24 eV, and at 2.79 eV all of them do, a spread of 0.55 eV. The first polarisation lies along b and the last nearly perpendicular to the ab plane, 90° apart.", "Up to 9 eV, the mean ε₂, smoothed by 0.1 eV, has a peak of 13 at 4.9 eV.", "Light of 589 nm lies above the direct gap, so the index there is the real part of a complex one, which we haven't tested and which can change fast with the wavelength. The mean index rises by 0.3174 from 656 to 486 nm, for an Abbe number of 6.6, which doesn't count, since the crystal absorbs at or near those wavelengths.", "Sunlight (AM1.5G) offers 19.7 mA/cm² above the band gap of 1.80 eV, of which a film 500 nm thick on a mirror, with no reflection at its front, absorbs 8.8 by direct transitions. With only the radiative loss of a perfect absorber with that gap, a film's efficiency would be 11.9%.", "Spin–orbit coupling, which is left out, narrows the least direct gap by 0.05 eV, and may move the onsets by as much."]}, "run_times": {"this_property": ["HSE06 single point with band energies (12 atoms, 60 k-points, bands at 4 k-points): 28 s on 16 vCPUs (AMD EPYC).", "r²SCAN+rVV10 single point with independent-particle optics (12 atoms, 60 k-points, 30-point k-mesh for the optics, 131 bands, k·p interpolation between the k-points): 75 s on 4 vCPUs (AMD EPYC).", "r²SCAN+rVV10 single point with independent-particle optics (12 atoms, 60 k-points, 1 k-point for the optics, 19 empty bands): 35 s on 4 vCPUs (AMD EPYC).", "Together these used 15 vCPU-minutes."]}}